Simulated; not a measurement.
{"formula": "CsMnBr3", "space_group": "P6_3/mmc", "property": "the elastic constants, and the bulk, shear and Young's moduli", "method": {"name": "small strains, starting from the crystal as relaxed in r²SCAN", "program": "VASP 6.6.1", "run_in": "r²SCAN", "as_run": ["VASP strained the relaxed crystal, in r²SCAN."], "in_general": "The cell is strained slightly along each independent direction, its atoms are relaxed, and the elastic constants are read from the stresses, in the ground state's own method and magnetic order. The moduli are Hill's means for a dense polycrystal at 0 K. They say how a perfect crystal gives at first, and nothing of when it yields or breaks. Our DFT code, VASP or ABINIT gives the forces and stresses, and our own scripts fit the constants to them. Outside our DFT code they also relax the atoms, and they correct VASP's stress for its cutoff."}, "notes": ["VASP strained the relaxed crystal, in r²SCAN."], "caution": "Some of these results are doubtful; see the notes after them.", "structure": {"cell": {"a": 7.691, "c": 6.469}, "sites": [["Cs", "2c", "1/3", "2/3", 0.25], ["Mn", "2a", 0, 0, 0], ["Br", "6h", 0.8391, 0.6782, 0.25]], "relaxed_in": "r²SCAN", "starting_structure": "a measured one from the Crystallography Open Database"}, "values": {"bulk_modulus_in_GPa": 15, "shear_modulus_in_GPa": 7, "Young's_modulus_in_GPa": 17}, "notes_on_the_results": {"notes": ["Elastic constants in GPa (atoms relaxed under strains of about 1%, x along a and y in the plane of a and b): C₁₁ = 27.3, C₁₂ = 9.3, C₁₃ = 5.2, C₃₃ = 40.8, C₄₄ = 3.1.", "A polycrystal, by Hill's mean: bulk modulus 14.8 GPa, shear modulus 6.7 GPa, Young's modulus 17.5 GPa, Poisson's ratio 0.30. The crystal is so anisotropic that the mean is only a rough guide, since Reuss's and Voigt's bounds put the shear modulus between 5.3 and 8.1 GPa."]}, "run_times": {"this_calculation": ["The learned potential PET-OMat, finite-difference Hessian to precondition DFT's relaxation, 5 runs (10 atoms): 8 to 9 s each on 4 vCPUs (Intel Xeon), summing to 43 s.", "VASP, r²SCAN relaxation in a fixed cell for the elastic constants, 5 runs (10 atoms, 80 k-points, spin-polarised): from 2.7 min (1 step) to 12 min (3 steps) on 16 vCPUs, summing to 39 min.", "Together these used 10 vCPU-hours."]}}